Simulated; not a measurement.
{"formula": "Mo2SeS3", "space_group": "P-6m2", "property": "point defect", "of": {"defect": "Se vacancy"}, "method": {"name": "DD-RSH-CAM supercell at one k-point, with the atoms held where r²SCAN+rVV10 left them after a search in PBEsol, and corrected for its size", "program": "VASP 6.6.1, with our DFT code for the band gap and the permittivities, and pydefect 0.10.1 for the correction", "known_error": "Seven anion vacancies' levels were 0.2 eV from measured ones on average."}, "notes": ["VASP then ran DD-RSH-CAM on three of the defect's structures and on the perfect cell, with the atoms held. Those are the states that were stable in r²SCAN or might become so, and the hybrid hasn't tested any other charge. The valence-band top is the perfect cell's highest level, moved by r²SCAN's step from its k-point to the true top, and the gap of 1.3 eV is DD-RSH-CAM's by our DFT code. DD-RSH-CAM's share of exact exchange falls from 100% at short range to 8% at long range, which is the inverse of the crystal's electronic permittivity, and is half way between at 0.4 Å. Where a band edge is made of d levels whose shell isn't full, DD-RSH-CAM's gap can be far too wide: by 1 to 3 eV in the monoxides from MnO to NiO (Liu et al., 2020, J. Phys.: Condens. Matter 32, 015502). In our tests it is 0.7 eV too wide in TiO₂, whose shell is empty, and in LiCoO₂, whose cobalt has no moment, it is 6.5 eV where HSE06 gives 4.2."], "caution": "Some of these results are doubtful; see the notes after them.", "values": {"stable_charges": null, "transition_levels": null}, "structure": {"cell": {"a": 3.204, "c": 25.206}, "sites": [["Mo", "1a", 0, 0, 0], ["Mo", "1b", 0, 0, 0.5], ["Mo", "2h", "1/3", "2/3", 0.2456], ["Se", "2h", "1/3", "2/3", 0.4328], ["S", "2g", 0, 0, 0.1843], ["S", "2g", 0, 0, 0.307], ["S", "2h", "1/3", "2/3", 0.0613]], "relaxed_in": "r²SCAN+rVV10", "starting_structure": "a calculated one from the Alexandria database"}, "ground_state": {"method": "r²SCAN+rVV10", "program": "our DFT code", "energy_above_hull_meV_per_atom": 9, "magnetic_order": "none"}, "notes_on_the_results": {"notes": ["Charges from +2 to −2 were calculated, in a supercell of 108 atoms whose images lie 9.6 Å apart. There, at one mean-value k-point, away from Γ, VASP relaxed nine defect structures with PBEsol, and then, with r²SCAN+rVV10, the best at each charge that the defect held. A relaxation stops, often at its first step in the second functional, once it is predicted to gain under 4 meV more in the first or 8 meV in the second, and that gain is counted. One that runs out of steps may have up to 50 meV left. The size correction (after Kumagai and Oba) uses a static permittivity taken as 6.1 to 15.4 by axis. In our DFT code's perturbation theory with r²SCAN a polar vibration is too near zero in frequency to fix the permittivity, and that vibration is taken as real and very soft.", "Its levels in DD-RSH-CAM aren't settled, since not every run finished soundly.", "Counting from the valence-band top, the study from r²SCAN+rVV10's energies, in HSE06's gap of 1.2 eV, has (0/−2) at 1.08 eV. That puts (0/−2) 0.15 eV below HSE06's conduction-band bottom. Not all of that study's levels are settled.", "These further numbers aren't settled. By DD-RSH-CAM's own states, at 0 and −1, the charge is 0 throughout the gap.", "The remaining notes are on the crystal's structure and ground state.", "The crystal's relaxation began in space group P3m1 with 12 atoms in the primitive cell, and ended within 0.03 Å of the higher symmetry of space group P-6m2.", "At its size, the gap in r²SCAN+rVV10 is typically 20 to 40% too narrow, by our tests, and can be under half the real one."]}, "run_times": {"this_property": ["Our DFT code, r²SCAN DFPT permittivity and Born charges with their ground state (12 atoms, 200 k-points, further k-points of its own for the field's response): 32 s on 16 vCPUs (AMD EPYC).", "Our DFT code, RPA@r²SCAN dielectric matrix at one q-point with its ground state (12 atoms, 9 k-points, 935 empty bands, 150 eV screening cutoff): 44 s on 16 vCPUs (AMD EPYC).", "Our DFT code, DD-RSH-CAM single point, 2 runs (12 atoms, 162 k-points): 1.8 to 2.0 min each on 16 vCPUs (AMD EPYC).", "Our DFT code, DD-RSH-CAM's screened stand-in single point with band energies (12 atoms, 162 k-points, bands at 2 k-points): 2.9 min on 16 vCPUs (AMD EPYC).", "Our DFT code, r²SCAN single point, 2 runs (12 atoms): 6 s (49 k-points) and 17 s (288 k-points) on 4 vCPUs (AMD EPYC).", "Our DFT code, r²SCAN single point with band energies (12 atoms, 200 k-points, bands at 91 k-points): 9 s on 16 vCPUs (AMD EPYC).", "Our DFT code, r²SCAN single point with band energies, 2 runs (12 atoms): 15 s (200 k-points, bands at 13 k-points) and 17 s (162 k-points, bands at 4 k-points) on 4 vCPUs (AMD EPYC).", "Our DFT code, HSE06 single point with band energies (12 atoms, 162 k-points, bands at 2 k-points): 2.5 min on 16 vCPUs (AMD EPYC).", "Our DFT code, HSE06 single point (12 atoms, 162 k-points): 1.8 min on 16 vCPUs (AMD EPYC).", "Our DFT code, r²SCAN DFPT Γ-point phonons, permittivity and Born charges with their ground state (12 atoms, 200 k-points, further k-points of its own for the field's response): 71 s on 16 vCPUs (AMD EPYC).", "pydefect, finite-size charge corrections, 10 runs: 2 to 5 s each on 4 vCPUs (AMD EPYC), summing to 37 s.", "Its runs, timed or not, include those on the perfect crystal, and the semilocal search for the defect's structures."]}}